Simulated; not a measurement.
{"reaction": "NbCl5 + SiH4 → NbHCl4 + SiH3Cl", "what": "Exchange of Cl in niobium pentachloride with SiH4, giving the hydride and SiH3–Cl, in the gas", "about": "Each species is calculated as one uncharged molecule in vacuum, in its lowest form found, whatever its form in a real solid, liquid or vapour. Molecules are chosen to fill series, and some have never been made.", "series": ["Exchange of Cl in MCl5 with SiH4, giving the hydride and SiH3–Cl, in the gas", "Exchange of X in NbX5 with SiH4, giving the hydride and SiH3–X, in the gas", "Exchange of Cl in NbCl5 with a co-reactant, in the gas"], "method": {"program": "Our DFT code, in Gaussian basis sets, with all electrons and scalar relativity (X2C).", "structures": "Shapes, conformers and spins were searched with the learned potential OrbMol-v2. The lowest few of each spin were then relaxed in PBE0-D3(BJ), which also gave the harmonic vibrations. That used x2c-TZVPPall on C and H, and the energies' basis on other atoms.", "energies": "Single points on those structures, each with a search for lower electronic states, in x2c-TZVPPall (quadruple zeta from K on) with added diffuse functions, and with no counterpoise correction. Open shells are unrestricted, and so is a singlet where that lowers it. Each species has the spin that is lowest in ωB97M-V, which is the main method. ωB97M(2) is a double hybrid.", "CCSD(T)": "On restricted Hartree–Fock orbitals, in x2c-TZVPPall, plus MP2's change on going to x2c-QZVPPall with added diffuse functions. Hf to Hg instead have cc-pwCVTZ-PP and cc-pwCVQZ-PP, with core potentials. The valence is correlated, with any shells just under it, and the rest is frozen. It isn't extrapolated to a complete basis.", "ωB97M-V in PySCF": "A repeat in a second code, PySCF, on the same structures, in def2-TZVPPD, which has core potentials beyond Kr and otherwise no relativity.", "thermal_terms": "An ideal gas at 1 bar, of rigid rotors with PBE0-D3(BJ)'s unscaled harmonic vibrations. The entropy of modes under about 100 cm⁻¹ is damped by Grimme's formula. Only one conformer counts, so entropies and free energies of floppy molecules are rough. All the methods share these terms, and the spin–orbit shift.", "charges_and_bond_orders": "Intrinsic charges and spin populations come from our DFT code's own form of intrinsic atomic orbitals, and bond orders are Wiberg–Mayer indices in similar orbitals.", "spin_orbit_coupling": "Its shift is that of self-consistent two-component PBE0, in a triple-zeta basis with spin–orbit core potentials on heavy atoms. A light degenerate radical has its first-order lowering instead, and a free F, Cl or Br atom has its hydride's shift plus that lowering (an atom's from our DFT code's built-in PBE atom)."}, "check_against_measurements": "This reaction counts as unchecked, as the check had too few cases like it. On 30 measured exchange enthalpies (nearly all the mean, per ligand, of replacing all of a centre's halides, methyls or hydrides with HF or water), ωB97M-V is off by a mean of 5 kJ/mol (11%), and passes the marks that were set beforehand.", "check_of_the_search": "Of 139 random reactions that were searched again, with 2.5 times the effort and other random starts, 0 of 263 species and 2 of 32 saddles came out over 4 kJ/mol lower. The largest fall in a barrier was 41 kJ/mol (13%). The reaction enthalpies moved by a mean of 0.1 kJ/mol (0.04%). That leaves out 1 whose repeat hadn't ended.", "products_less_reactants": {"enthalpy_at_298_K_kJ_per_mol": {"ωB97M-V": 12.1, "PBE0-D3(BJ)": 20.9, "r²SCAN-D4": 30.8, "ωB97M(2)": 23.5, "CCSD(T)": 16.1, "ωB97M-V in PySCF": 10.4}, "agreement": "The 6 values agree on its sign. They span 20 kJ/mol, or 168% of ωB97M-V's.", "its_parts_kJ_per_mol": {"ωB97M-V electronic energy": 11.2, "spin–orbit shift": 0.0, "PBE0-D3(BJ) zero-point energy": 3.6, "heating to 298 K": -2.7}, "PBE0-D3(BJ)_entropy_at_298_K_J_per_mol_K": 28, "ωB97M-V_Gibbs_energy_at_1_bar_kJ_per_mol": {"298 K": 4, "500 K": -2, "700 K": -9}, "D3(BJ)_dispersion's_part_of_PBE0's_value_kJ_per_mol": 4.2}, "barrier": {"path": "One step, in the reactant's spin, in which one molecule of silane passes a hydrogen to the centre and takes the ligand, through a four-membered ring. No other mechanism was searched, and one may be faster.", "search": "It's the lowest found in 16 tries with the learned potential OrbMol-v2, refined in PBE0-D3(BJ). It was followed downhill to both sides in PBE0-D3(BJ) too.", "check_against_measurements": "This kind of step is unchecked, as the check had no such case. A check on 9 measured activation energies (of β-hydride elimination from alkyls of B, Al and Ga, and of the decay of SiH4, Si2H6 and GeH4) missed its marks, as only 5 gave a saddle in PBE0. With ωB97M-V added for such saddles, 9 of the same cases give one, and ωB97M-V is off by a mean of 10 kJ/mol (6.3%), and most on Si2H6, whose saddle lies under its products. Its changes between like molecules are 83% off, and too few are clear for a verdict.", "from_the_separate_reactants_to_the_saddle_without_tunnelling": {"enthalpy_at_298_K_kJ_per_mol": {"ωB97M-V": 70.6, "PBE0-D3(BJ)": 63.5, "r²SCAN-D4": 71.8, "ωB97M(2)": 73.9, "CCSD(T)": 72.5, "ωB97M-V in PySCF": 69.5}, "agreement": "The 6 values agree on its sign. They span 10 kJ/mol, or 15% of ωB97M-V's.", "its_parts_kJ_per_mol": {"ωB97M-V electronic energy": 67.0, "spin–orbit shift": 0.1, "PBE0-D3(BJ) zero-point energy": 7.1, "heating to 298 K": -3.6}, "PBE0-D3(BJ)_entropy_at_298_K_J_per_mol_K": -136, "ωB97M-V_Gibbs_energy_at_1_bar_kJ_per_mol": {"298 K": 111, "500 K": 140, "700 K": 168}, "D3(BJ)_dispersion's_part_of_PBE0's_value_kJ_per_mol": -18.2}, "saddle_in_PBE0-D3(BJ)": {"imaginary_wavenumber_cm⁻¹": 228, "breaking": [{"bond": "Si–H", "length_Å": 1.687, "order": 0.39}, {"bond": "Nb–Cl", "length_Å": 2.571, "order": 0.45}], "forming": [{"bond": "Nb–H", "length_Å": 1.829, "order": 0.43}, {"bond": "Cl–Si", "length_Å": 2.355, "order": 0.44}], "moving_hydrogen's_intrinsic_charge_e": -0.18, "centre's_intrinsic_charge_e": 1.23, "atoms_Å": "Nb 0.000 0.000 0.000; Cl -0.767 -1.816 1.114; Cl -1.051 1.760 1.074; Cl 1.647 -0.874 -1.329; Cl -1.441 0.154 -1.746; Cl 1.672 0.000 1.953; Si 2.121 2.137 1.070; H 1.251 1.328 -0.128; H 3.470 1.785 0.585; H 2.085 2.615 2.470; H 1.606 3.311 0.301"}}, "rates": {"method": "Transition-state theory for this one path, with no tunnelling or recrossing, for a free precursor molecule in 100 Pa of the co-reactant. It's capped where the step or its reverse would outrun the collisions of hard spheres 5 Å across. It's the forward rate alone, in the high-pressure limit, so a small molecule at a reactor's pressure can be far slower, and a surface far faster. The rates aren't checked against measurements, and an error of 10 kJ/mol changes one 8-fold at 300 °C. The methods share their entropies, whose error can be tenfold too, and isn't in the spread.", "200 °C": {"log10_of_the_rate_per_s": {"ωB97M-V": -5.0, "PBE0-D3(BJ)": -4.2, "r²SCAN-D4": -5.1, "ωB97M(2)": -5.4, "CCSD(T)": -5.2}, "spread_across_methods_in_powers_of_ten": 1.1, "in_ωB97M-V": {"set_by": "the saddle", "ΔH_kJ_per_mol": 71, "log10_of_the_prefactor_of_exp(−ΔH/RT)_per_s": 2.8}}, "300 °C": {"log10_of_the_rate_per_s": {"ωB97M-V": -3.6, "PBE0-D3(BJ)": -2.9, "r²SCAN-D4": -3.7, "ωB97M(2)": -3.9, "CCSD(T)": -3.8}, "spread_across_methods_in_powers_of_ten": 0.9, "in_ωB97M-V": {"set_by": "the saddle", "ΔH_kJ_per_mol": 71, "log10_of_the_prefactor_of_exp(−ΔH/RT)_per_s": 2.9}}, "400 °C": {"log10_of_the_rate_per_s": {"ωB97M-V": -2.6, "PBE0-D3(BJ)": -2.0, "r²SCAN-D4": -2.7, "ωB97M(2)": -2.8, "CCSD(T)": -2.7}, "spread_across_methods_in_powers_of_ten": 0.8, "in_ωB97M-V": {"set_by": "the saddle", "ΔH_kJ_per_mol": 72, "log10_of_the_prefactor_of_exp(−ΔH/RT)_per_s": 3.0}}}, "species": [{"species": "NbCl5", "name": "niobium pentachloride", "formula": "Cl5Nb", "spin": "singlet", "starts_relaxed": {"by the learned potential": 16, "by DFT, until clearly higher": 3}, "in_PBE0-D3(BJ)": {"bonds_to_the_centre": [{"ligand": "Cl", "count": 3, "distances_Å": {"Nb–Cl": 2.263}, "bond_order": 1.06, "relaxed_force_constant_N_per_m": 229, "ligand's_intrinsic_charge_e": -0.23}, {"ligand": "Cl", "count": 2, "distances_Å": {"Nb–Cl": 2.312}, "bond_order": 0.95, "relaxed_force_constant_N_per_m": 216, "ligand's_intrinsic_charge_e": -0.3}], "angles_degrees": {"Cl–Nb–Cl": [90, 120, 180]}, "centre's_charge_e": {"intrinsic": 1.28, "Bader": 2.43}, "dipole_moment_D": 0.0, "highest_filled_level_eV": -9.15, "orbital_gap_eV": 4.86, "zero_point_energy_kJ_per_mol": 17.7, "entropy_at_298_K_J_per_mol_K": 394, "strongest_harmonic_infrared_bands_[cm⁻¹,km/mol]": [[146, 7], [176, 6], [404, 246], [438, 264]], "atoms_Å": "Nb 0.000 0.000 0.000; Cl -1.418 -1.744 0.259; Cl -1.399 1.328 1.274; Cl 1.399 -1.327 -1.276; Cl -0.253 1.413 -1.749; Cl 1.671 0.332 1.489"}}, {"species": "SiH4", "name": "silane", "formula": "H4Si", "smiles": "[SiH4]", "spin": "singlet"}, {"species": "NbHCl4", "name": "tetrachlorohydridoniobium", "formula": "HCl4Nb", "spin": "singlet", "starts_relaxed": {"by the learned potential": 16, "by DFT, until clearly higher": 3}, "in_PBE0-D3(BJ)": {"bonds_to_the_centre": [{"ligand": "H", "count": 1, "distances_Å": {"Nb–H": 1.706}, "bond_order": 0.84, "relaxed_force_constant_N_per_m": 216, "ligand's_intrinsic_charge_e": -0.11}, {"ligand": "Cl", "count": 2, "distances_Å": {"Nb–Cl": 2.289}, "bond_order": 1.0, "relaxed_force_constant_N_per_m": 240, "ligand's_intrinsic_charge_e": -0.28}, {"ligand": "Cl", "count": 2, "distances_Å": {"Nb–Cl": 2.258}, "bond_order": 1.06, "relaxed_force_constant_N_per_m": 260, "ligand's_intrinsic_charge_e": -0.25}], "angles_degrees": {"Cl–Nb–Cl": [97, 121, 151], "Cl–Nb–H": [76, 120]}, "centre's_charge_e": {"intrinsic": 1.17, "Bader": 2.28}, "dipole_moment_D": 0.32, "highest_filled_level_eV": -8.58, "orbital_gap_eV": 4.79, "zero_point_energy_kJ_per_mol": 34.2, "entropy_at_298_K_J_per_mol_K": 376, "strongest_harmonic_infrared_bands_[cm⁻¹,km/mol]": [[370, 16], [402, 107], [412, 26], [420, 204], [1945, 71]], "atoms_Å": "Nb 0.000 0.000 0.000; H -0.541 0.818 -1.396; Cl -0.233 2.175 0.672; Cl -1.503 -0.894 1.427; Cl 2.214 -0.180 0.404; Cl -0.127 -1.631 -1.600"}}, {"species": "SiH3Cl", "name": "chlorosilane", "formula": "H3ClSi", "spin": "singlet", "starts_relaxed": {"by the learned potential": 16, "by DFT, until clearly higher": 3}, "in_PBE0-D3(BJ)": {"bonds_to_the_centre": [{"ligand": "H", "count": 3, "distances_Å": {"Si–H": 1.48}, "bond_order": 0.94, "relaxed_force_constant_N_per_m": 290, "ligand's_intrinsic_charge_e": -0.12}, {"ligand": "Cl", "count": 1, "distances_Å": {"Si–Cl": 2.055}, "bond_order": 0.91, "relaxed_force_constant_N_per_m": 284, "ligand's_intrinsic_charge_e": -0.34}], "angles_degrees": {"Cl–Si–H": [108], "H–Si–H": [110]}, "centre's_charge_e": {"intrinsic": 0.7, "Bader": 2.76}, "dipole_moment_D": 1.29, "highest_filled_level_eV": -9.04, "orbital_gap_eV": 8.58, "zero_point_energy_kJ_per_mol": 68.4, "entropy_at_298_K_J_per_mol_K": 251, "strongest_harmonic_infrared_bands_[cm⁻¹,km/mol]": [[548, 68], [654, 44], [940, 341], [2242, 52], [2255, 182]], "atoms_Å": "Si 0.000 0.000 0.000; H 1.077 -0.801 -0.624; H 0.398 1.422 0.091; H -0.330 -0.532 1.341; Cl -1.676 -0.131 -1.182"}}], "run_times": ["search over shapes, conformers and spins, with the learned potential OrbMol-v2, 4 runs (5 to 6 atoms): 10 to 20 s each on 4 vCPUs (AMD EPYC).", "PBE0-D3(BJ) relaxations and vibrations, in our DFT code, 4 runs (5 to 6 atoms): 10 to 433 s each on 4 vCPUs (AMD EPYC).", "single points in four functionals, with PBE0's charges and bond orders, in our DFT code, 4 runs (5 to 6 atoms): 12 to 77 s each on 4 vCPUs (AMD EPYC).", "PBE0 single points without and with spin–orbit coupling, in our DFT code, 5 runs (5 to 11 atoms): 2 to 20 s each on 4 vCPUs (AMD EPYC).", "CCSD(T) in a triple-zeta basis, and MP2 in a quadruple-zeta one, in our DFT code, 3 runs (6 to 11 atoms): 29 to 163 s each on 16 vCPUs (AMD EPYC).", "CCSD(T) in a triple-zeta basis, and MP2 in a quadruple-zeta one, in our DFT code, 2 runs (5 atoms): 5 to 6 s each on 4 vCPUs (AMD EPYC).", "search for the saddle point, with the learned potential OrbMol-v2 (11 atoms): 143 s on 4 vCPUs (AMD EPYC).", "PBE0-D3(BJ) saddle search and vibrations, in our DFT code (11 atoms): 703 s on 8 vCPUs (AMD EPYC).", "single points in four functionals, with PBE0's charges and bond orders, in our DFT code (11 atoms): 83 s on 8 vCPUs (AMD EPYC)."]}